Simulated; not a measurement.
{"formula": "Ca2Zn5Ga3", "space_group": "Ibam", "property": "optical response and colour of a metal", "method": {"name": "r²SCAN", "program": "dft", "known_error": "In our tests on 21 metals, its reflectance near 633 nm missed the measured one by 4 percentage points in the median, but by 19 to 28 in copper, TiN and AuAl₂, and in an earlier test by 38 in VN."}, "notes": ["The spectrum is that of independent particles, without local fields or spin–orbit coupling. The free electrons' damping isn't calculated, but taken as 0.1 eV. The transitions between bands are smeared by 0.1 eV, and their lifetimes, which would smooth peaks and dips, are left out.", "A reflectance is a flat surface's at normal incidence, and the colour is that of its mirror reflection in daylight. They and ε are means over polarisations. The film is free-standing and has that mean ε, and the sunlight is AM1.5G. The sphere is far smaller than the wavelength, and a value for a range is a mean over photon energy. The dip is the lowest clear local minimum from 390 to 750 nm, and its place is only rough.", "The lowest plasmon is taken as the first energy at which ε₁ rises through zero with an ε₂ under 2, or under 5 if that zero is sharp. The strongest peak of energy loss can lie far higher. Over 8 eV ε₁ often grazes zero, so the plasmon can be many eV wide, and another zero could have counted. Its energy hasn't been tested against measurement."], "values": {"unscreened_plasma_energy_of_free_electrons_eV": 5.52, "least_unscreened_plasma_energy_over_polarisations_eV": 5.25, "polarisation_of_plasmon_and_onset": "along a", "lowest_plasmon_eV": 12.68, "interband_onset_eV": null, "reflectance_percent": {"450 nm": 54, "550 nm": 53, "633 nm": 57, "650 nm": 59}, "permittivity_at_633_nm": {"ε1": -4.8, "ε2": 14}, "dip_in_reflectance": {"wavelength_nm": 410, "reflectance_percent": 51}, "interband_ε2": {"0.5 eV": 61, "0.75 eV": 31, "1 eV": 19, "1.25 eV": 16, "1.5 eV": 15, "2 eV": 13, "3 eV": 13, "5 eV": 5.4}, "plasmonic_quality_−ε1/ε2_at_633_nm": 0.34, "colour_CIELAB": {"L*": 78, "a*": -1, "b*": 0, "C*": 1}, "sunlight_absorbed_by_an_opaque_piece_percent": 34, "daylight_through_a_10_nm_film_percent": 27, "width_of_hyperbolic_range_eV": 0.0, "absorption_of_a_small_sphere_in_water_um2_per_um3": {"400 to 700 nm": 18, "700 to 1350 nm": 5.5}, "mean_interband_ε2_from_800_to_2500_nm": 25}, "structure": {"cell": {"a": 10.743, "b": 11.778, "c": 5.907}, "sites": [["Ca", "8j", 0.2501, 0.3757, 0], ["Zn", "4a", 0, 0, 0.25], ["Zn", "8g", 0, 0.2504, 0.25], ["Zn", "8j", 0.1353, 0.6253, 0], ["Ga", "4b", 0.5, 0, 0.25], ["Ga", "8j", 0.1355, 0.1268, 0]], "relaxed_in": "r²SCAN", "starting_structure": "a calculated one from the Alexandria database"}, "ground_state": {"method": "r²SCAN", "program": "dft", "energy_above_hull_meV_per_atom": 18, "magnetic_order": "none"}, "notes_on_the_results": {"notes": ["The free electrons' plasma energy is 5.52 eV (6.0 along a, 5.2 along b and 5.3 along c). The plasmon is given for light polarised along a, where the crystal conducts best. That polarisation's ε₁ first rises through zero at 2.27 eV, but with an ε₂ of 11 that is too damped to count as a plasmon. The lowest zero that is sharp, or has little loss, is the plasmon at 12.68 eV.", "For light polarised along a, the ε₂ of the transitions between bands is already over 1 at 0.3 eV, the lowest energy that is looked at, so no onset is given. A clear window, in which it stays under 1 just above the plasmon, is looked for only where the plasmon lies under 5 eV.", "The absorption of a small sphere of it in water has no strong, clear peak between 0.5 and 5 eV, but rises to 87 μm² per μm³ by 5 eV. The sphere's plasmon needs ε₁ near −3.5 and a small ε₂.", "From 2.27 eV to 2.52 eV, ε₁ is negative for one polarisation and positive for another. But to count as hyperbolic it has to be larger in size than ε₂ in both, and no such range is 0.05 eV wide. Within that stretch it comes nearest at 2.36 eV, where ε is 0.74 + 12i along a, −7.0 + 19i along b and −5.8 + 20i along c."]}, "run_times": {"this_property": ["r²SCAN single point with independent-particle optics (20 atoms, 160 k-points, 80-point k-mesh for the optics, 250 bands, k·p interpolation between the k-points): 59 s on 16 vCPUs (AMD EPYC)."]}}